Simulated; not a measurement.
{"formula": "MgNiPdO4", "space_group": "Imma", "property": "band gap and magnetic moments under pressure", "method": {"name": "r²SCAN+U (U = 2.4 eV on Ni), from cells of slightly less and more volume with the shape and atoms relaxed, at 0 K", "program": "dft", "known_error": "In our tests of r²SCAN on nine mostly stiff crystals without moments, the gap's dE/d ln V was on average 1.0 eV from the measured one and its dE/dP 7 meV per GPa, though a soft crystal's error per GPa can be many times that, and those tests say nothing of a magnet's slopes."}, "notes": ["The remaining notes are on the crystal's structure and ground state.", "In our tests on oxides of divalent Mn or Ni, the gap in r²SCAN with a U was mostly too narrow, by up to 1.8 eV.", "r²SCAN+U can choose the wrong magnetic order, or give one to a crystal that really has none."], "caution": "Some of these results are doubtful; see the notes after them.", "values": {"gap_slope_with_pressure_meV_per_GPa": -7.8, "gap_slope_with_log_volume_eV": 1.29, "least_direct_gap_slope_with_log_volume_eV": 0.6, "log_moment_slope_with_log_volume": -0.03, "hydrostatic_bulk_modulus_GPa": 165}, "structure": {"cell": {"a": 5.896, "b": 6.024, "c": 8.585}, "sites": [["Mg", "4e", 0, 0.25, 0.6405], ["Ni", "4c", 0.25, 0.25, 0.25], ["Pd", "4a", 0, 0, 0], ["O", "8h", 0, 0.0179, 0.2331], ["O", "8i", 0.2276, 0.25, 0.0038]], "relaxed_in": "r²SCAN+U (U = 2.4 eV on Ni)", "starting_structure": "a calculated one from the Alexandria database"}, "ground_state": {"method": "r²SCAN+U", "program": "dft", "energy_above_hull_meV_per_atom": 10, "band_gap_eV": 0.28, "magnetic_order": "antiferromagnetic"}, "notes_on_the_results": {"notes": ["With 1% less and more volume (steps of 0.01 in ln V), and the shape and atoms relaxed, in the same magnetic order, the pressure changes by +1.69 and −1.62 GPa, which is a bulk modulus of 165 GPa. Each 1% of volume changes a by 0.40%, b by 0.27% and c by 0.33%.", "The r²SCAN+U gap changes by −13 meV when squeezed and by +13 meV when stretched, so dE/d ln V is 1.29 eV and dE/dP is −7.8 meV per GPa.", "The least direct gap changes by −6 meV when squeezed and by +6 meV when stretched, so its dE/d ln V is 0.60 eV and its dE/dP is −3.6 meV per GPa.", "The integral of the spin density's size, which is 0.30 μB per atom, changes by +0.03% when squeezed and by −0.03% when stretched, so d ln m/d ln V is −0.03.", "A slope of under 1 eV in the volume is within the method's error, so even its sign is unsure."]}, "run_times": {"this_property": ["r²SCAN+U relaxation in a fixed cell, 6 runs (28 atoms, 144 k-points, spin-polarised): from 24 s (2 steps) to 60 s (4 steps) on 16 vCPUs, summing to 4.5 min.", "r²SCAN+U single point with band energies, 3 runs (28 atoms, 144 k-points, spin-polarised): from 27 s to 90 s (both of those: bands at 109 k-points) on 16 vCPUs, summing to 2.9 min.", "Together these used 2.0 vCPU-hours."]}}